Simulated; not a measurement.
{"title": "A matched pair for the selective deposition of Ga₂O₃: GaMe₃, with no inhibitor, on Mo(110) and on SiO₂", "precursor": "GaMe₃ [trimethylgallium]", "series": ["Selective deposition: each precursor, with no inhibitor, on two surfaces. The first is bare Mo(110), and the second is amorphous SiO₂ with 4.1 OH per nm²"], "method": "Plane-wave PAW DFT, on periodic slabs. Learned potentials quenched any glass and proposed the poses and paths, and r²SCAN+rVV10 refined the lowest, so it gives the structures, bond lengths and charges. The other functionals' energies are single points on those structures, with hybrids only where the slab has a gap. A lower pose or path may exist, and only a few sorts of first reaction were searched.", "known_errors": "Such calculations failed our test of whether they predict a measured selectivity. A kinetic rule, which we fixed beforehand, turned their energies into a call of growth on one surface, on the other, or with no selectivity. It was right for 22 of 50 published cases (44%), where always saying “no selectivity” is right for 25. Of the 25 selective cases it got 6 and had 3 backwards, and it called 9 of the other 25 selective. Where all the functionals agreed it was right for 19 of 38. On 24 further cases it got 11, as does that same guess. This tests the slabs, the energies and that rule together, and says nothing of any one energy's accuracy. The simpler comparisons of rates that are given here weren't tested themselves, and neither they nor the methods' agreement should be read as a forecast of whether or where a film grows. Each surface is one small, ideal patch, which is taken to stay as it is. A rate is that of the most reactive site that was found, however scarce, so a face with few such sites can seem as reactive as one with many. Steps, grain boundaries, dirt, later reactions, the precursor's decomposition in the gas and the growth of nuclei are left out, so a ratio of first steps' rates isn't a film's selectivity. This method's transition states missed our check against measurements: r²SCAN+rVV10 put 18 of 19, mostly of small molecules on silicon and metals, lower against the gas than experiments do, and was off by 0.38 eV on average (76% of their mean size, or 3.7 decades in a rate at 250 °C), and rev-vdW-DF2 by 0.30 eV (59%). A second check judged r²SCAN+rVV10's mean errors by pass marks that we fixed beforehand. Its measurements are mostly of small molecules, and its desorptions mostly of weakly bound ones, near 200 K. The 55 free-energy barriers to desorption from metals were 22% off, mostly too high, which passes, but is no better than guessing one value for all (rev-vdW-DF2 was 30% off, mostly too low, and misses). Without Au and Ag r²SCAN+rVV10's error is 32%, which would miss. The 31 on bare oxides and graphite were 18% off, which passes (rev-vdW-DF2 was 29% off, and misses). The 20 prefactors of desorption were 1.5 decades off, mostly too high, which only just passes, but is no better than guessing one value for all. The 16 free-energy barriers to a first reaction on metals were 26% off, mostly too low, which misses (rev-vdW-DF2 was 26% off, mostly too low, and misses). The 14 free-energy barriers to a layer's decomposition on metals were 51% off, mostly too high, which misses, and is no better than guessing one value for all (rev-vdW-DF2 was 50% off, and misses). The worst was four times too high, in a perfect layer that left its fragments no free site, and 3 more layers gave no value. The 10 chances that a precursor reacts at a collision were 4.2 decades off, too high in 8, which misses, and is no better than guessing one value for all (rev-vdW-DF2 was 4.0 decades off, too high in 8, and misses). About half of those references are our estimates from the dose that saturates a face, whereas the calculation is for its best site. The 12 chances that H₂ or CH₄ reacts at a collision with a metal were 1.6 decades off, too high in 12, which passes (rev-vdW-DF2 was 1.0 decades off, too high in 10, and passes). The 43 full layers' densities were 27% off, which misses. On metals the outcome was right for 42 of 43 molecules that react on heating, and 18 of 27 that leave whole, which misses. Another 5 of its slowest cases hadn't ended. No rate was checked for a precursor of Mo, Ru or Hf, on a native oxide, or for any precursor on a layer. The SiO₂ slab isn't in its lowest form. The values here count from the slab as it was prepared, unless they say otherwise.", "definitions": "Energies are electronic ones, in eV, with no zero-point term. A binding energy, a top and a reaction energy count from the surface and the molecule apart, and are negative where they lie lower. A reaction's top is its highest saddle, or what stands in for one, and its products may lie higher still. Its barrier is that top above the whole molecule's bound state, as it's given. No barrier was searched between that state and the gas or a path's start, so the desorption barrier is taken as the binding's size. A reaction's values are those of the site where its path was followed, and its product may lie lower at another. A table of the fastest reaction's rates takes each method's own fastest at each temperature. A star marks what is bound to the surface, and ·H a molecule or ligand that has taken up a hydrogen.", "rates": {"about": "Rates are by transition-state theory, from each named method's energies on r²SCAN+rVV10's structures, with a value for each temperature. The spread is the range of the methods' logarithms. rev-vdW-DF2 and optB88-vdW are close kin, so their agreement shows little. Gases are ideal, with their translation, rigid rotation, symmetry number and spin. Calculated vibrations are r²SCAN+rVV10's harmonic ones, of the whole molecule and of the surface's light atoms that it engages. A small imaginary one counts as real, and any under 50 cm⁻¹ is raised to that. Estimated vibrations come from a rule of ours, which turns a gas's rigid motions into soft vibrations and is fitted to calculated ones, so their prefactors are only typical ones. On 919 calculated states, most of them outside that fit, it misses the free energy's thermal part by 12% on average (about 13-fold in a rate at 280 °C), and by far more with bulky ligands, so it's shifted to match a like calculated state where there is one. Every site is taken to cover 0.2 nm², to match the calculated one, to ignore its neighbours and to trap each molecule that strikes it while it's empty. Desorption follows from that by detailed balance. “At once” marks a constant over kT/h, about 10¹³ s⁻¹, where this theory fails and no spread is given. A reaction's rate is how fast an unreacted site is converted for good, if that were its only reaction. A product can fall back until its by-product leaves, or until a further step uses it up, which is assumed to take a second. Only the time that a site spends unreacted is counted, so a rate can exceed that step's. A reaction with no barrier, whose product lies below the bound molecule, is taken straight from the gas, with no wait as that molecule, so its rate is an upper limit. An H atom that splits off an arriving molecule on a metal is assumed not to return. The rate includes the wait for a molecule, so it can't exceed the collisions, and methods that all reach that limit may still differ on the barrier. Tunnelling, other conformers and a weakly bound molecule's free gliding are left out, so the spread isn't the whole error. These are single steps on an ideal face, and not rates of growth.", "celsius": [150, 250, 350], "pressures_Pa": {"precursor": 10}}, "surfaces": {"Mo(110)": {"is": "bare Mo(110)", "work_function_eV": {"r²SCAN+rVV10": 4.74}}, "SiO₂": {"is": "amorphous SiO₂ with 4.1 OH per nm²", "note": "This is one patch of 1.5 nm² of one glass, whose sites differ from each other and from other patches'. It has strained small rings, and hollows about 5 Å deep.", "slab's_band_edges_from_the_vacuum_eV": {"r²SCAN+rVV10": {"highest_filled": -8.15, "lowest_empty": -1.93}, "HSE06-D3(BJ)": {"highest_filled": -9.09, "lowest_empty": -1.75}}}}, "precursor_on_the_clean_surfaces": {"Mo(110)": {"cell": "1.12 nm², 64 atoms before the gas, 3×3 k-points and 510 eV", "doubts": ["Some of these results are doubtful; see the notes after them."], "whole_molecule": {"held_by": "3 bonds between its Ga and the face's Mo and 3 bonds between its C and the face's Mo", "shortest_distances_Å": {"its Ga to the face's Mo": 2.7, "its C to the face's Mo": 2.58}, "its_most_stretched_bond": "Ga–C, by 4%", "bader_charge_of_the_bound_molecule_e": -0.54, "binding_energy_eV": {"r²SCAN+rVV10": -1.99, "rev-vdW-DF2": -1.65, "optB88-vdW": -1.59, "spread": "0.40 eV (20%)"}, "vibrations": "calculated", "desorption": {"log10_prefactor_per_second_at_250_C": 19.2, "log10_rate_constant_per_second": {"r²SCAN+rVV10": [-4.3, 0.2, 3.2], "rev-vdW-DF2": [-0.3, 3.5, 6.0], "optB88-vdW": [0.5, 4.1, 6.5], "spread": [4.8, 3.9, 3.3]}}}, "fastest_reaction_by_r²SCAN+rVV10_at_250_C": {"equation": "GaMe₃ → GaMe₂* + Me*", "doubts": ["Some of these results are doubtful; see the notes after them."], "sort": "scission of its Ga–Me bond", "bader_charge_of_the_gas's_atoms_at_its_end_e": -0.86, "reaction_energy_eV": {"r²SCAN+rVV10": -2.89, "rev-vdW-DF2": -2.57, "optB88-vdW": -2.48, "spread": "0.41 eV (14%)"}, "vibrations": "calculated", "notes_on_the_results": {"doubts": ["No barrier was found on the path to its product, so its rate is an upper limit."]}}, "log10_rate_of_the_fastest_reaction_per_site_per_second": {"r²SCAN+rVV10": [4.4, 4.3, 4.3], "rev-vdW-DF2": [4.4, 4.3, 4.3], "optB88-vdW": [4.4, 4.3, 4.3], "spread": [0.0, 0.0, 0.0]}, "other_reactions": [{"equation": "GaMe₃ → C₃H₈Ga* + H*, by C–H scission", "r²SCAN+rVV10": {"top_eV": -1.5, "reaction_energy_eV": -2.44}}], "notes_on_the_results": {"doubts": ["The search for poses also met a reacted state (GaMe₃ → GaCH₃* + CH₃* + CH₃*) at about -3.8 eV in r²SCAN+rVV10, below the bound molecule and every product on the surface that is given. No path to it is given, so the molecule may be held more firmly than these values and rates suggest."]}}, "SiO₂": {"cell": "1.45 nm², 101 atoms before the gas, 1×1 k-points and 540 eV", "whole_molecule": {"held_by": "1 bond between its Ga and the face's O", "shortest_distances_Å": {"its Ga to the face's O": 2.28}, "bader_charge_of_the_bound_molecule_e": 0.02, "binding_energy_eV": {"r²SCAN+rVV10": -0.8, "rev-vdW-DF2": -0.57, "optB88-vdW": -0.76, "HSE06-D3(BJ)": -0.73, "ωB97M-V": -0.8, "spread": "0.23 eV (29%)"}, "vibrations": "calculated", "desorption": {"log10_prefactor_per_second_at_250_C": 17.9, "log10_rate_constant_per_second": {"r²SCAN+rVV10": [9.7, 11.3, 12.3], "rev-vdW-DF2": [12.5, "at once", "at once"], "optB88-vdW": [10.2, 11.7, 12.7], "HSE06-D3(BJ)": [10.6, 12.0, 12.9], "ωB97M-V": [9.8, 11.4, 12.4], "spread": [2.8, null, null]}}}, "fastest_reaction_by_r²SCAN+rVV10_at_250_C": {"equation": "O–H* + GaMe₃ → O–GaMe₂* + CH₄", "sort": "exchange of its Me with the face's O–H", "lengths_at_its_top_Å": {"O–H, parting": 1.23, "Ga–C, parting": 2.15, "H–C, forming": 1.41, "Ga–O, forming": 3.04}, "barrier_eV": {"r²SCAN+rVV10": 0.38, "rev-vdW-DF2": 0.25, "optB88-vdW": 0.28, "HSE06-D3(BJ)": 0.36, "ωB97M-V": 0.58, "spread": "0.33 eV (87%)"}, "top_eV": {"r²SCAN+rVV10": -0.43, "rev-vdW-DF2": -0.33, "optB88-vdW": -0.48, "HSE06-D3(BJ)": -0.37, "ωB97M-V": -0.22, "spread": "0.26 eV (60%)"}, "reaction_energy_with_the_by_product_in_the_gas_eV": {"r²SCAN+rVV10": -1.68, "rev-vdW-DF2": -1.6, "optB88-vdW": -1.73, "HSE06-D3(BJ)": -1.64, "ωB97M-V": -1.62, "spread": "0.13 eV (8%)"}, "desorption_barrier_of_the_by_product_eV": {"r²SCAN+rVV10": 0.11, "rev-vdW-DF2": 0.07, "optB88-vdW": 0.12, "HSE06-D3(BJ)": 0.09, "ωB97M-V": 0.11, "spread": "0.05 eV (45%)"}, "vibrations": "calculated", "log10_prefactor_per_second_at_250_C": 12.7}, "log10_rate_of_the_fastest_reaction_per_site_per_second": {"r²SCAN+rVV10": [4.0, 3.2, 2.5], "rev-vdW-DF2": [3.0, 2.2, 1.7], "optB88-vdW": [4.3, 3.6, 2.9], "HSE06-D3(BJ)": [3.6, 2.7, 2.1], "ωB97M-V": [1.7, 1.2, 0.8], "spread": [2.6, 2.4, 2.1]}}}, "comparison": {"about": "These are calculated steps on ideal slabs, and no forecast of whether or where a film grows, even where the methods agree. A rule that we built on such steps called 22 of 50 published cases of selective deposition rightly (44%), where always saying “no selectivity” gets 25. What follows comes from the same states as the rates above. The precursor's uptake is how often an empty site gains it for at least a second. Where the bound molecule stays that long, every collision is assumed to count, less any that a calculated saddle before that state turns back. Otherwise it's the collisions times the chance of its likeliest reaction that leaves its central atom there. It has a range where a product can fall back or carry that atom off, or where the whole molecule, if it ignored its neighbours, would fill most sites but leaves within a second, as the further step that uses that state up takes a second or no time. Where r²SCAN+rVV10 has a by-product leave within that second, its calculated exit is the further step, and gives no range.", "log10_of_the_precursor's_uptake_on_Mo(110)_over_that_on_SiO₂": {"r²SCAN+rVV10": [0.4, 1.1, 1.8], "rev-vdW-DF2": [1.4, 2.1, 2.6], "optB88-vdW": [0.1, 0.7, 1.3], "spread": [1.3, 1.4, 1.3]}, "at_250_C": "By r²SCAN+rVV10, on Mo(110) the precursor is taken up by reacting (GaMe₃ → GaMe₂* + Me*), at about 10^4 s⁻¹. On Mo(110) DFT didn't search for a barrier on the way to that path's start, so the rate may be too high. On SiO₂ the precursor is taken up by reacting (O–H* + GaMe₃ → O–GaMe₂* + CH₄), at about 10^3 s⁻¹. Its calculated uptake is at least tenfold faster on Mo(110) by r²SCAN+rVV10 and rev-vdW-DF2, but within tenfold on the two by optB88-vdW. It's over 1 s⁻¹ on both by all 3 methods."}, "run_times": {"about": "Measured hours of all the calculations that this pair draws on, most of which other records share. A card is a GPU.", "programs": ["dft", "dft", "PET-MAD-S 1.6.0", "simple-dftd3 1.7"], "r²SCAN+rVV10": {"core_hours": 228.7}, "rev-vdW-DF2": {"core_hours": 13.59}, "optB88-vdW": {"core_hours": 16.06}, "HSE06-D3(BJ)": {"core_hours": 7.14}, "ωB97M-V": {"core_hours": 45.11, "card_hours": 0.01}, "searches, and other runs": {"core_hours": 70.38, "card_hours": 0.04}}}